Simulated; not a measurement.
{"formula": "Cu2Au4AlSb", "space_group": "R-3m", "property": "Mössbauer parameters", "of": {"nucleus": "197Au"}, "method": {"name": "r²SCAN", "program": "dft", "known_error": "Those of linear gold(I) were 11 to 38% too small, and those of square-planar gold(III) up to 1.9 mm/s off, most of all where the measured one is near zero."}, "notes": ["Spin–orbit coupling is left out, which can move the gradients at and beside Au and Sb. In our tests it moved some heavy elements' by next to nothing, and Bi's in Bi₂Se₃ by over half.", "The line was fitted to shifts from −1.47 to +2.45 mm/s, so one outside that range may be further off."], "values": {"sites": {"Au1": {"isomer_shift_mm_per_s": null, "quadrupole_splitting_mm_per_s": 0.84, "Vzz_1e21_V_per_m2": 7.88, "asymmetry": 0, "Vzz_axis": "along c (towards a neighbouring Al)"}, "Au2": {"isomer_shift_mm_per_s": null, "quadrupole_splitting_mm_per_s": 0.67, "Vzz_1e21_V_per_m2": 6.33, "asymmetry": 0, "Vzz_axis": "along c (towards a neighbouring Cu)"}}}, "structure": {"cell": {"a": 4.37, "c": 24.896}, "sites": [["Cu", "6c", 0, 0, 0.2615], ["Au", "6c", 0, 0, 0.1071], ["Au", "6c", 0, 0, 0.3701], ["Al", "3a", 0, 0, 0], ["Sb", "3b", 0, 0, 0.5]], "relaxed_in": "r²SCAN", "starting_structure": "a calculated one from the Alexandria database"}, "ground_state": {"method": "r²SCAN", "program": "dft", "energy_above_hull_meV_per_atom": 102, "magnetic_order": "none"}, "notes_on_the_results": {"notes": ["The parameters are for atoms at rest. Velocities are for the γ ray of 77.3 keV. The splitting has the sign of eQVzz, for the ground level's tabulated quadrupole moment Q of +547 mb (Stone, IAEA, INDC(NDS)-0833, 2021). A site's number counts its element's sites in the structure's order.", "At Au1 the isomer shift comes out as +2.61 mm/s.", "At Au2 the isomer shift comes out as +2.26 mm/s.", "By Löwdin's projections in the DFT code, Au1's d orbitals hold 9.69 electrons, and dxy + dx²−y² − (dxz + dyz)/2 − dz² is +0.02, with z along the axis of Vzz; Au2's d orbitals hold 9.69 electrons, and dxy + dx²−y² − (dxz + dyz)/2 − dz² is −0.03, with z along the axis of Vzz. These counts move charge from anions to cations, so they compare only between sites with like neighbours, and to about 0.03 electron. A positive imbalance makes Vzz more positive, but uneven p orbitals, which aren't counted, often outweigh it.", "The isomer shift is against a source in Pt, from the density at the nucleus by a straight line that is fitted to the measured shifts of 12 sites. It misses those by nearly a fifth of their range, so the shift isn't given as a value."]}, "run_times": {"this_property": ["r²SCAN single point with electric field gradients (8 atoms, 3,200 k-points): 3.6 min on 4 vCPUs (Intel Xeon).", "r²SCAN single point with electric field gradients on a coarser k-mesh as a check (8 atoms, 1,350 k-points): 72 s on 4 vCPUs (Intel Xeon).", "r²SCAN single point (8 atoms, 722 k-points): 29 s on 4 vCPUs (Intel Xeon).", "Together these used 21 vCPU-minutes."]}}